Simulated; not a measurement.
{"formula": "Rb4H2ClF", "space_group": "P2/m", "property": "refractive index and optical absorption", "method": {"name": "r²SCAN+rVV10 by independent particles, moved to HSE06's gap, without excitons, local fields, phonons or spin–orbit coupling", "program": "dft", "known_error": "In our tests on 54 crystals with direct gaps over 1.2 eV, it missed the refractive index measured below the gap by 3% on average, while Abbe numbers were about a quarter too high, and absorption near the edge was often only half the measured."}, "notes": ["The onsets rest on HSE06's gap, which is too narrow in such halides, and leave out excitons, which lower a real edge and so take back part of that error. In our tests on five, that gap lay from 1.5 eV under the measured edge of absorption to 0.3 above it.", "Coordinates of k are in the reciprocal axes of the conventional cell.", "The remaining notes are on the crystal's structure and ground state.", "The gap in r²SCAN+rVV10 is typically 20 to 30% too narrow, by our tests."], "structure": {"cell": {"a": 7.38, "b": 4.26, "c": 7.423, "beta": 109.54}, "sites": [["Rb", "2m", 0.2391, 0, 0.7197], ["Rb", "2n", 0.2524, 0.5, 0.2713], ["H", "1a", 0, 0, 0], ["H", "1f", 0, 0.5, 0.5], ["Cl", "1e", 0.5, 0.5, 0], ["F", "1g", 0.5, 0, 0.5]], "relaxed_in": "r²SCAN+rVV10", "starting_structure": "a calculated one from the Alexandria database"}, "values": {"refractive_index_at_long_wavelengths": 1.56, "electronic_permittivity": 2.43, "refractive_index_at_589_nm": 1.59, "birefringence_at_long_wavelengths": 0.007, "birefringence_at_589_nm": 0.009, "abbe_number": 28, "onset_of_direct_absorption_at_1_per_μm_eV": 4.93, "onset_above_band_gap_eV": 0.68, "onset_of_direct_absorption_at_10_per_μm_eV": 5.07, "direct_absorption_at_589_nm_per_μm": 0, "efficiency_of_an_ideal_solar_cell_0.5_μm_thick_by_direct_absorption_percent": 0.0}, "ground_state": {"method": "r²SCAN+rVV10", "program": "dft", "energy_above_hull_meV_per_atom": 36, "magnetic_order": "none"}, "notes_on_the_results": {"notes": ["Every transition is moved up by 0.70 eV, which makes the least direct gap 4.45 eV, as in HSE06. The band gap in HSE06 is 4.25 eV, and without phonons nothing is absorbed between the two.", "The transition across r²SCAN+rVV10's least direct gap, at the zone-boundary point k = (0.5, 0, 0), is weak: its Kane energy 2|p|²/m is 0.28 eV, as a mean over polarisations. The first transition at that point whose mean Kane energy is 1 eV or more lies 0.51 eV higher.", "Direct absorption that is under 1 per μm, but can still matter in a thick piece, begins at the least direct gap of 4.45 eV.", "Some polarisation reaches 1 per μm at 4.53 eV, and at 5.00 eV all of them do, a spread of 0.47 eV. The first polarisation lies nearly perpendicular to the bc plane and the last along c, 85° apart.", "Up to 11 eV, the mean ε₂, smoothed by 0.1 eV, has peaks of 2.4 at 5.6 eV and 1.9 at 8.7 eV."]}, "run_times": {"this_property": ["HSE06 single point with band energies (8 atoms, 45 k-points, bands at 9 k-points): 11 s on 16 vCPUs (Intel Xeon).", "r²SCAN+rVV10 single point with independent-particle optics (8 atoms, 80 k-points, 66 bands, k·p interpolation between the k-points): 20 s on 4 vCPUs (Intel Xeon).", "r²SCAN+rVV10 single point with independent-particle optics (8 atoms, 80 k-points, 1 k-point for the optics, 20 empty bands): 14 s on 4 vCPUs (Intel Xeon).", "Together these used 5.2 vCPU-minutes."]}}